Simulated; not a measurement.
{"formula": "PrTmS3", "space_group": "P2_1/m", "property": "refractive index and optical absorption", "method": {"name": "r²SCAN by independent particles, moved to HSE06's gap, without excitons, local fields, phonons or spin–orbit coupling", "program": "our DFT code", "known_error": "We have no test with 4f electrons held in the core, and in our tests on 54 other crystals with direct gaps over 1.2 eV, it missed the refractive index measured below the gap by 3% on average."}, "notes": ["The 4f electrons of Pr and Tm are held in the core, so every transition from or to them is missing, and the real crystal can absorb light below these onsets.", "The onsets share the error of HSE06's gap. In our tests on six semiconductors with 4f electrons in the core, HSE06's gap was narrower than the measured one, mostly an edge of absorption, by 0.35 eV on average and by up to 0.6.", "The remaining notes are on the crystal's structure and ground state.", "A real form can lie above another if it is made at high pressure or temperature. DFT can also misrank two forms, as r²SCAN puts rutile above anatase, and hcp Co above bcc.", "Pr and Tm are calculated as trivalent, with their 4f electrons held in the core, so those moments and levels are left out. Their PAW files are pslibrary's, regenerated with an added f projector that was set by agreement with VASP.", "Tm's empty 4f level may really lie below the conduction band, and narrow the gap."], "caution": "Some of these results are doubtful; see the notes after them.", "values": {"refractive_index_at_long_wavelengths": 2.57, "electronic_permittivity": 6.62, "refractive_index_at_589_nm": 2.77, "refractive_index_at_589_nm_by_polarisation": {"at 24° from c": 2.76, "along b": 2.77, "at 13° from a": 2.79}, "birefringence_at_long_wavelengths": 0.02, "birefringence_at_589_nm": 0.035, "abbe_number": null, "onset_of_direct_absorption_at_1_per_μm_eV": 2.26, "onset_above_band_gap_eV": 0.87, "onset_of_direct_absorption_at_10_per_μm_eV": 3.44, "direct_absorption_at_589_nm_per_μm": 0.55, "efficiency_of_an_ideal_solar_cell_0.5_μm_thick_by_direct_absorption_percent": 11.8}, "structure": {"cell": {"a": 11.027, "b": 3.96, "c": 21.493, "beta": 101.4}, "sites": [["Pr", "2e", 0.0895, 0.25, 0.3641], ["Pr", "2e", 0.2015, 0.25, 0.0367], ["Pr", "2e", 0.3079, 0.25, 0.2335], ["Pr", "2e", 0.6963, 0.25, 0.2658], ["Tm", "2e", 0.0298, 0.25, 0.8509], ["Tm", "2e", 0.1814, 0.25, 0.5459], ["Tm", "2e", 0.4467, 0.25, 0.9166], ["Tm", "2e", 0.5223, 0.25, 0.5871], ["S", "2e", 0.0357, 0.25, 0.2289], ["S", "2e", 0.1264, 0.25, 0.6624], ["S", "2e", 0.254, 0.25, 0.8247], ["S", "2e", 0.3647, 0.25, 0.4646], ["S", "2e", 0.4549, 0.25, 0.1345], ["S", "2e", 0.4945, 0.25, 0.7192], ["S", "2e", 0.6422, 0.25, 0.014], ["S", "2e", 0.6572, 0.25, 0.4017], ["S", "2e", 0.7475, 0.25, 0.6725], ["S", "2e", 0.7961, 0.25, 0.8649], ["S", "2e", 0.9147, 0.25, 0.5358], ["S", "2e", 0.9419, 0.25, 0.0563]], "relaxed_in": "r²SCAN", "starting_structure": "a calculated one from the Materials Project"}, "ground_state": {"method": "r²SCAN", "program": "our DFT code", "energy_above_hull_meV_per_atom": 8, "magnetic_order_without_4f_moments": "none"}, "notes_on_the_results": {"notes": ["Every transition is moved up by 0.45 eV, which makes the least direct gap 1.39 eV, as in HSE06. That is also its band gap.", "The transition across r²SCAN's least direct gap, at Γ, is forbidden or nearly so: its Kane energy 2|p|²/m is under 0.01 eV. The first transition at that point whose mean Kane energy is 1 eV or more lies 1.95 eV higher.", "Direct absorption that is under 1 per μm, but can still matter in a thick piece, begins at the least direct gap of 1.39 eV.", "Some polarisation reaches 1 per μm at 2.19 eV, and at 2.39 eV all of them do, a spread of 0.20 eV. The first polarisation lies at 7° from a and the last along b, 90° apart.", "Up to 8 eV, the mean ε₂, smoothed by 0.1 eV, has a peak of 11 at 6.3 eV.", "Light of 589 nm lies above the direct gap, so the index there is the real part of a complex one, which we haven't tested and which can change fast with the wavelength. The mean index rises by 0.1432 from 656 to 486 nm, for an Abbe number of 12.4, which doesn't count, since the crystal absorbs at or near those wavelengths.", "Sunlight (AM1.5G) offers 33.1 mA/cm² above the band gap of 1.39 eV, of which a film 500 nm thick on a mirror, with no reflection at its front, absorbs 12.0. With only the radiative loss of a perfect absorber with that gap, a film's efficiency would be 11.8%.", "The remaining notes are on the crystal's structure and ground state.", "The crystal lies 8 meV per atom above another structure of this formula, one built by analogy with a form of PrLuS₃, in space group Cmcm.", "At its size, the gap in r²SCAN is typically 20 to 40% too narrow, by our tests, and can be under half the real one."]}, "run_times": {"this_property": ["Our DFT code, HSE06 single point with band energies (40 atoms, 6 k-points, bands at 3 k-points): 5.5 min on 32 vCPUs (AMD EPYC).", "Our DFT code, r²SCAN single point with independent-particle optics (40 atoms, 42 k-points, 410 bands, k·p interpolation between the k-points): 91 s on 16 vCPUs (AMD EPYC).", "Our DFT code, r²SCAN single point with independent-particle optics (40 atoms, 42 k-points, 1 k-point for the optics, 138 empty bands): 56 s on 16 vCPUs (AMD EPYC).", "Together these used 3.6 vCPU-hours."]}}